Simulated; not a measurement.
{"formula": "C14H8Cl5O3PS", "space_group": "P-1", "property": "orbital make-up of the electronic states", "method": {"name": "r²SCAN+rVV10, with Löwdin's projections of the states", "program": "our DFT code", "known_error": "In our tests on 61 crystals, our DFT code and VASP agreed within 0.05 eV on a centre and 1 point on a share nine times in ten, but another choice of orbitals often changes a share by 10 to 60% of itself, and typically moves a centre by 0.1 eV, or by 0.3 for an early metal's d and 0.7 for a metal's p."}, "notes": ["Our DFT code projects the states on free atoms' orbitals, made orthogonal by Löwdin's method, and our own script averages over energy, so counts and shares are approximate.", "A shell's centre is the mean energy of the middle 80% of its filled states, over all its element's atoms, and its marks are the means around their 10% and 90% points. Its count includes its share of the bonds, so a formally empty shell has one too.", "Energies are from the valence-band top, and states are counted down to −12 eV. A shell may have gaps between its marks, so its centre is a mean and needn't be a level. Weight in a distant band can pull a mark far out, and the centre too.", "The shares of the highest filled and the lowest empty state are means over any states that are degenerate with them. Those within 0.3 eV can differ, since a flatter band nearby can outweigh that state.", "The rest of the states lies in shells that aren't named, such as most elements' outer s, or in no orbital, as between the atoms.", "The remaining notes are on the crystal's structure and ground state.", "In a crystal of molecules, the gap in r²SCAN+rVV10 was typically 35 to 45% narrower than by G₀W₀ in our tests."], "caution": "Some of these results are doubtful; see the notes after them.", "structure": {"cell": {"a": 9.259, "b": 10.436, "c": 10.402, "alpha": 100.77, "beta": 100.2, "gamma": 113.4}, "sites": [["C", "2i", 0.0233, 0.412, 0.3581], ["C", "2i", 0.0574, 0.1945, 0.3255], ["C", "2i", 0.0748, 0.8749, 0.7908], ["C", "2i", 0.1076, 0.3365, 0.4007], ["C", "2i", 0.1088, 0.6559, 0.7584], ["C", "2i", 0.1263, 0.0292, 0.8692], ["C", "2i", 0.1572, 0.7974, 0.8343], ["C", "2i", 0.1882, 0.6988, 0.2063], ["C", "2i", 0.2331, 0.8014, 0.3303], ["C", "2i", 0.2635, 0.1451, 0.8293], ["C", "2i", 0.2574, 0.6025, 0.1957], ["C", "2i", 0.3433, 0.8094, 0.4443], ["C", "2i", 0.3694, 0.611, 0.3091], ["C", "2i", 0.4125, 0.713, 0.4334], ["H", "2i", 0.0621, 0.5242, 0.413], ["H", "2i", 0.0997, 0.6936, 0.1194], ["H", "2i", 0.1769, 0.0458, 0.9774], ["H", "2i", 0.2126, 0.387, 0.4899], ["H", "2i", 0.2245, 0.5217, 0.0998], ["H", "2i", 0.2589, 0.8482, 0.9259], ["H", "2i", 0.3749, 0.89, 0.5402], ["H", "2i", 0.4988, 0.7172, 0.5212], ["P", "2i", 0.1735, 0.0103, 0.2625], ["O", "2i", 0.0106, 0.9363, 0.1394], ["O", "2i", 0.1434, 0.1211, 0.3702], ["O", "2i", 0.1618, 0.8963, 0.3463], ["S", "2i", 0.3676, 0.0881, 0.205], ["Cl", "2i", 0.2021, 0.1413, 0.6571], ["Cl", "2i", 0.214, 0.5607, 0.8097], ["Cl", "2i", 0.3188, 0.3199, 0.9393], ["Cl", "2i", 0.4364, 0.1081, 0.8536], ["Cl", "2i", 0.4543, 0.4896, 0.2963]], "relaxed_in": "r²SCAN+rVV10", "starting_structure": "a measured one from the Crystallography Open Database"}, "values": {"filled_shells": {"C 2p": {"electrons_per_atom": 2.7, "centre_eV": -5.06, "lower_mark_eV": -9.6, "upper_mark_eV": -0.9}, "H 1s": {"electrons_per_atom": 0.7, "centre_eV": -5.82, "lower_mark_eV": -9.8, "upper_mark_eV": -3.3}, "P 3p": {"electrons_per_atom": 1.4, "centre_eV": -6.46, "lower_mark_eV": -10.9, "upper_mark_eV": -1.0}, "O 2p": {"electrons_per_atom": 4.5, "centre_eV": -5.29, "lower_mark_eV": -9.7, "upper_mark_eV": -2.2}, "S 3p": {"electrons_per_atom": 4.5, "centre_eV": -1.45, "lower_mark_eV": -4.6, "upper_mark_eV": -0.4}, "Cl 3p": {"electrons_per_atom": 5.0, "centre_eV": -2.97, "lower_mark_eV": -6.6, "upper_mark_eV": -1.4}}, "shares_within_0.3_eV_of_the_valence_band_top_percent": {"C 2p": 57, "Cl 3p": 23, "S 3p": 10, "O 2p": 8, "the rest": 2}, "shares_within_0.3_eV_of_the_conduction_band_bottom_percent": {"C 2p": 61, "Cl 3p": 16, "H 1s": 1, "O 2p": 1, "S 3p": 1, "the rest": 21}, "shares_of_the_highest_filled_state_percent": {"C 2p": 53, "Cl 3p": 23, "S 3p": 14, "O 2p": 8, "the rest": 2}, "shares_of_the_lowest_empty_state_percent": {"C 2p": 61, "Cl 3p": 14, "H 1s": 1, "O 2p": 1, "S 3p": 1, "the rest": 21}}, "ground_state": {"method": "r²SCAN+rVV10", "program": "our DFT code", "energy_above_hull_meV_per_atom": 263, "magnetic_order": "none"}, "notes_on_the_results": {"notes": ["What a shell has below the lowest energy that is counted, as in the 2s bands of N, O and F, is left out, so its count can be short. That limit may run through a band here, so the marks and centres of P 3p may depend on it.", "The remaining notes are on the crystal's structure and ground state.", "Its volume ends 6% smaller than in the measured structure from which it began. The calculation leaves out thermal and zero-point expansion."]}, "run_times": {"this_property": ["Our DFT code, r²SCAN+rVV10 single point with density of states (64 atoms, 3×3×3 k-mesh, 252-point k-mesh for the density of states): 6.3 min on 16 vCPUs (Intel Xeon)."]}}